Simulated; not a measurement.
{"formula": "BaAcMnS4", "space_group": "Cmcm", "property": "electric field gradients and quadrupole couplings", "method": {"name": "r²SCAN", "program": "dft", "known_error": "In our tests on 74 crystals, none a known magnet or with a U, 83 quadrupole couplings lay typically 10% from the measured ones, but small ones can be far off, and in four salts with nearly degenerate d orbitals Fe's Mössbauer splittings were mostly 1.6 to 3 times too large."}, "notes": ["The gradients are for atoms at rest. Vzz is the tensor's principal value of largest size. A coupling is the size of eQVzz/h, for the isotope's tabulated quadrupole moment Q (Stone, IAEA, INDC(NDS)-0833, 2021). A site's number counts its element's sites in the structure's order.", "We haven't compared a gradient at Ac with measurement, so the known error doesn't cover it.", "The gradients are those of the magnetic state, whose order, uneven filling of the orbitals or slight distortion can give a site a gradient or an asymmetry that the structure's symmetry forbids. Where it makes a site's atoms differ, the largest is given. An NQR line leaves out the hyperfine field of that order, which would split it.", "The values leave out spin–orbit coupling.", "The remaining notes are on the crystal's structure and ground state.", "Without a U, r²SCAN can turn an insulating sulfide or selenide with moments into a metal, as r²SCAN did GaV₄S₈ in our tests, though most such metals had no gap in HSE06 either.", "r²SCAN can give a metal moments that are too large, or that the real one lacks, and can choose the wrong order."], "caution": "Some of these results are doubtful; see the notes after them.", "structure": {"cell": {"a": 6.64, "b": 15.494, "c": 6.655}, "sites": [["Ba", "4c", 0, 0.1079, 0.25], ["Mn", "4c", 0, 0.7532, 0.25], ["Ac", "4c", 0, 0.384, 0.25], ["S", "4c", 0, 0.577, 0.25], ["S", "4c", 0, 0.9102, 0.25], ["S", "8d", 0.25, 0.25, 0]], "relaxed_in": "r²SCAN", "starting_structure": "a calculated one from the Alexandria database"}, "values": {"sites": {"Ba": {"Vzz_1e21_V_per_m2": -1.79, "asymmetry": 0.04, "isotope": "137Ba", "quadrupole_coupling_size_MHz": 10.2, "highest_NQR_line_MHz": 5.1}, "Mn": {"Vzz_1e21_V_per_m2": 1.95, "asymmetry": 0.04, "Vzz_axis": "along b (towards a neighbouring S)", "isotope": "55Mn", "quadrupole_coupling_size_MHz": 15.5, "highest_NQR_line_MHz": 4.66}, "Ac": {"Vzz_1e21_V_per_m2": -14.5, "asymmetry": 0.13}, "S1": {"Vzz_1e21_V_per_m2": -3.28, "asymmetry": 0.76, "isotope": "33S", "quadrupole_coupling_size_MHz": 5.5, "highest_NQR_line_MHz": 3.01}, "S2": {"Vzz_1e21_V_per_m2": 5.7, "asymmetry": 0.72, "isotope": "33S", "quadrupole_coupling_size_MHz": 9.56, "highest_NQR_line_MHz": 5.17}, "S3": {"Vzz_1e21_V_per_m2": 8.75, "asymmetry": 0.47, "isotope": "33S", "quadrupole_coupling_size_MHz": 14.7, "highest_NQR_line_MHz": 7.61}}}, "ground_state": {"method": "r²SCAN", "program": "dft", "energy_above_hull_meV_per_atom": 22, "magnetic_order": "ferromagnetic"}, "notes_on_the_results": {"notes": ["At Mn, a coarser mesh of k-points changes the gradient by 10%.", "By Löwdin's projections, Mn's d orbitals hold 5.37 electrons, and dxy + dx²−y² − (dxz + dyz)/2 − dz² is −0.01, with z along the axis of Vzz. These counts move charge from anions to cations, so they compare only between sites with like neighbours, and to about 0.03 electron. A positive imbalance makes Vzz more positive, but uneven p orbitals, which aren't counted, often outweigh it.", "At Ba, Ac, S1, S2 and S3, a coarser mesh of k-points may change the gradient by up to a quarter, or by 0.04 × 10²¹ V/m² where it is small."]}, "run_times": {"this_property": ["r²SCAN single point with electric field gradients, 2 runs (14 atoms, spin-polarised): 66 s (288 k-points) and 2.2 min (640 k-points) on 16 vCPUs (Intel Xeon).", "r²SCAN single point (14 atoms, 288 k-points, spin-polarised): 63 s on 16 vCPUs (Intel Xeon).", "Together these used 70 vCPU-minutes."]}}